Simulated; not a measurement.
{"formula": "BaAlAs2", "space_group": "Immm", "property": "Bader charges", "method": {"name": "r²SCAN+rVV10, with Bader's analysis of the density", "program": "our DFT code", "known_error": "In our tests on over 100 crystals, our DFT code's and VASP's mean charges of an element differed by 0.01 e in the median, and by about 0.3 e at most, in perchlorates, where our DFT code's match a calculation with all the electrons."}, "notes": ["Sites are numbered by element in the order of the structure's list, and are given only where an element's atoms differ by 0.05 e or more.", "A Bader charge is not an oxidation state: in a salt it's usually smaller, and in an alloy it also counts how the atoms share the space.", "Our own script averages the atoms' charges, and gives any maximum of the density on a bond between two like atoms of a non-metal or metalloid to those atoms.", "Electrons between the atoms, as in an electride, count as an atom's unless the density has a maximum there."], "structure": {"cell": {"a": 4.085, "b": 6.509, "c": 16.016}, "sites": [["Ba", "4i", 0, 0, 0.3519], ["Al", "4i", 0, 0, 0.1055], ["As", "4g", 0, 0.2884, 0], ["As", "4j", 0.5, 0, 0.1917]], "relaxed_in": "r²SCAN+rVV10", "starting_structure": "a calculated one from the Alexandria database"}, "values": {"mean_charges_e": {"Ba": 1.34, "Al": 1.94, "As": -1.64}, "charges_of_unlike_sites_e": {"As1": -1.4, "As2": -1.88}, "mean_basin_volumes_Å3": {"Ba": 26.3, "Al": 8.4, "As": 35.9}}, "ground_state": {"method": "r²SCAN+rVV10", "program": "our DFT code", "energy_above_hull_meV_per_atom": 98, "magnetic_order": "none"}, "run_times": {"this_property": ["Our DFT code, r²SCAN+rVV10 single point with Bader charges (8 atoms, 405 k-points): 37 s on 4 vCPUs (AMD EPYC)."]}}